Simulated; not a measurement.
{"formula": "LuInO3", "space_group": "Pnma", "property": "refractive index and optical absorption", "method": {"name": "r²SCAN by independent particles, moved to HSE06's gap, without excitons, local fields, phonons or spin–orbit coupling", "program": "dft", "known_error": "In our tests on 54 crystals with direct gaps over 1.2 eV, it missed the refractive index measured below the gap by 3% on average, while Abbe numbers were about a quarter too high, and absorption near the edge was often only half the measured."}, "notes": ["r²SCAN puts lutetium's filled 4f level too high, so it may form the valence top here or mix into it, where a real crystal's doesn't.", "The remaining notes are on the crystal's structure and ground state.", "The gap in r²SCAN is typically 20 to 30% too narrow, by our tests."], "values": {"refractive_index_at_long_wavelengths": 2.01, "electronic_permittivity": 4.03, "refractive_index_at_589_nm": 2.04, "refractive_index_at_589_nm_by_polarisation": {"along a": 2.05, "along b": 2.02, "along c": 2.05}, "birefringence_at_long_wavelengths": 0.032, "birefringence_at_589_nm": 0.033, "abbe_number": 39, "onset_of_direct_absorption_at_1_per_μm_eV": 4.56, "onset_above_band_gap_eV": 0.45, "onset_of_direct_absorption_at_10_per_μm_eV": 5.32, "direct_absorption_at_589_nm_per_μm": 0, "efficiency_of_an_ideal_solar_cell_0.5_μm_thick_by_direct_absorption_percent": 0.0}, "structure": {"cell": {"a": 5.719, "b": 8.158, "c": 5.402}, "sites": [["Lu", "4c", 0.0637, 0.25, 0.4744], ["In", "4a", 0, 0, 0], ["O", "4c", 0.4237, 0.25, 0.6518], ["O", "8d", 0.1907, 0.5799, 0.687]], "relaxed_in": "r²SCAN", "starting_structure": "a guess, made by putting other elements into a known structure and scaling its cell"}, "ground_state": {"method": "r²SCAN", "program": "dft", "energy_above_hull_meV_per_atom": 77, "magnetic_order": "none"}, "notes_on_the_results": {"notes": ["Every transition is moved up by 0.88 eV, which makes the least direct gap 4.11 eV, as in HSE06. That is also its band gap.", "The transition across r²SCAN's least direct gap, at Γ, is forbidden or nearly so: its Kane energy 2|p|²/m is under 0.01 eV. The first transition at that point whose mean Kane energy is 1 eV or more lies 0.45 eV higher.", "Direct absorption that is under 1 per μm, but can still matter in a thick piece, begins at the least direct gap of 4.11 eV.", "Some polarisation reaches 1 per μm at 4.53 eV, and at 4.65 eV all of them do, a spread of 0.13 eV. By axis, it is first reached at 4.53 eV along a, 4.57 eV along b and 4.65 eV along c.", "Up to 11 eV, the mean ε₂, smoothed, has a peak of 6.5 at 8.6 eV.", "The onsets share the error of HSE06's gap. In our tests on crystals other than halides to which it gave 4 to 6 eV, HSE06 missed 14 measured band gaps by 0.4 eV on average, nearly always too narrow, and 28 edges of absorption by as much, either way.", "The remaining notes are on the crystal's structure and ground state.", "Another structure of this formula, one built by analogy in space group P6_3cm, lies 44 meV per atom below the crystal."]}, "run_times": {"this_property": ["HSE06 single point with band energies (20 atoms, 24 k-points, bands at 4 k-points): 40 s on 16 vCPUs (AMD EPYC).", "r²SCAN single point with independent-particle optics, 2 runs (20 atoms, 72 k-points): 29 s (1 k-point for the optics, 51 empty bands) and 7.1 min (77 empty bands) on 4 vCPUs (AMD EPYC).", "Together these used 41 vCPU-minutes."]}}